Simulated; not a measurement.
{"formula": "Mg3Al7Si4O22", "space_group": "Amm2", "property": "relaxed structure and formation energy", "method": {"name": "r²SCAN", "program": "dft", "known_error": "On oxides and halides in our tests, it missed measured formation enthalpies by 0.07 eV per atom and volumes by 1% on average. Its competing phases and elements may have used any of our builds. Put on one zero, their energies agreed within 0.13 meV per atom in nine of ten, but about one magnetic run in fifty ended in another state."}, "notes": ["A learned potential took the relaxation's first steps, and DFT finished it. No distortion of lower symmetry was looked for, except any that an order of spins or orbitals brings, so the crystal may be unstable against one.", "The hull is built from a list of measured and predicted phases of these elements, in the same method. Most of those were relaxed by a learned potential and then loosely by DFT, which in a few left the potential's cell as it was.", "A label such as Mg1 counts that element's sites, in the structure's order.", "The formation energy is relative to hcp Mg, fcc Al, diamond Si and O₂ molecules.", "Our list of phases has no other structure of this formula, so none was compared.", "The relaxed crystal is itself among the listed phases, one from the Materials Project.", "Where the moments lie on non-metals, the gap in r²SCAN can be far narrower than a hybrid functional's.", "r²SCAN can choose the wrong magnetic order, or give one to a crystal that really has none."], "caution": "Some of these results are doubtful; see the notes after them.", "structure": {"cell": {"a": 6.723, "b": 16.095, "c": 13.717}, "sites": [["Mg", "2a", 0, 0, 0], ["Mg", "2b", 0.5, 0, 0.295], ["Mg", "4d", 0, 0.121, 0.5083], ["Mg", "4e", 0.5, 0.1188, 0.7777], ["Al", "4d", 0, 0.1847, 0.3127], ["Al", "4d", 0, 0.1863, 0.0055], ["Al", "4e", 0.5, 0.187, 0.2844], ["Al", "8f", 0.2484, 0.2126, 0.6485], ["Al", "8f", 0.2498, 0.0963, 0.1477], ["Si", "2a", 0, 0, 0.3051], ["Si", "2b", 0.5, 0, 0.9898], ["Si", "4d", 0, 0.0973, 0.795], ["Si", "4e", 0.5, 0.0986, 0.4989], ["Si", "4e", 0.5, 0.1798, 0.9757], ["O", "2a", 0, 0, 0.5516], ["O", "2a", 0, 0, 0.7689], ["O", "2b", 0.5, 0, 0.5204], ["O", "2b", 0.5, 0, 0.7393], ["O", "4c", 0.1973, 0, 0.2336], ["O", "4c", 0.3001, 0, 0.0566], ["O", "4d", 0, 0.0836, 0.3662], ["O", "4d", 0, 0.0985, 0.1002], ["O", "4d", 0, 0.0998, 0.9148], ["O", "4d", 0, 0.2293, 0.604], ["O", "4d", 0, 0.2355, 0.4192], ["O", "4e", 0.5, 0.084, 0.9252], ["O", "4e", 0.5, 0.0952, 0.1909], ["O", "4e", 0.5, 0.1033, 0.3783], ["O", "4e", 0.5, 0.2251, 0.6901], ["O", "4e", 0.5, 0.2331, 0.8793], ["O", "8f", 0.1982, 0.1406, 0.7501], ["O", "8f", 0.2166, 0.1844, 0.2386], ["O", "8f", 0.2999, 0.1803, 0.0449], ["O", "8f", 0.3019, 0.1414, 0.5455]], "relaxed_in": "r²SCAN", "before_relaxation": {"source": "a calculated one from the Alexandria database", "space_group": "Amm2", "cell": {"a": 6.791, "b": 16.258, "c": 13.871}, "sites": [["Mg", "2a", 0, 0, 0], ["Mg", "2b", 0.5, 0, 0.296], ["Mg", "4d", 0, 0.1205, 0.5082], ["Mg", "4e", 0.5, 0.1182, 0.7787], ["Al", "4d", 0, 0.1847, 0.3129], ["Al", "4d", 0, 0.1868, 0.0055], ["Al", "4e", 0.5, 0.1875, 0.2853], ["Al", "8f", 0.2484, 0.2119, 0.6491], ["Al", "8f", 0.2498, 0.0968, 0.1483], ["Si", "2a", 0, 0, 0.3048], ["Si", "2b", 0.5, 0, 0.9911], ["Si", "4d", 0, 0.0973, 0.7956], ["Si", "4e", 0.5, 0.0986, 0.4995], ["Si", "4e", 0.5, 0.1797, 0.9764], ["O", "2a", 0, 0, 0.5512], ["O", "2a", 0, 0, 0.7702], ["O", "2b", 0.5, 0, 0.5201], ["O", "2b", 0.5, 0, 0.7404], ["O", "4c", 0.1975, 0, 0.2337], ["O", "4c", 0.2998, 0, 0.0575], ["O", "4d", 0, 0.0836, 0.3659], ["O", "4d", 0, 0.099, 0.1002], ["O", "4d", 0, 0.1003, 0.9152], ["O", "4d", 0, 0.2288, 0.6042], ["O", "4d", 0, 0.2347, 0.4198], ["O", "4e", 0.5, 0.0838, 0.9263], ["O", "4e", 0.5, 0.0956, 0.192], ["O", "4e", 0.5, 0.1037, 0.379], ["O", "4e", 0.5, 0.2246, 0.6912], ["O", "4e", 0.5, 0.2324, 0.8798], ["O", "8f", 0.1982, 0.1402, 0.7504], ["O", "8f", 0.2166, 0.1848, 0.2391], ["O", "8f", 0.2999, 0.1806, 0.0454], ["O", "8f", 0.3018, 0.1409, 0.5464]]}}, "values": {"formation_energy_eV_per_atom": -3.088, "energy_above_hull_meV_per_atom": 52, "cohesive_energy_eV_per_atom": 6.18, "band_gap_eV": 1.42, "gap_is_direct": true, "least_direct_gap_eV": 1.42, "density_g_per_cm3": 3.25, "volume_Å3_per_atom": 10.31, "magnetic_order": "ferromagnetic", "kind_of_order_is_decided_in_this_method": false, "net_moment_μB_per_formula_unit": 1.0, "dimensions_of_bonding": 3, "is_polar": true, "nearest_neighbours_Å": {"Si–O": 1.58, "Al–O": 1.67, "Mg–O": 1.98}, "neighbours": {"Mg1 and Mg2": "6 O at 1.99 to 2.20 Å", "Mg3 and Mg4": "6 O at 1.98 to 2.31 Å", "Al1": "4 O (1 at 1.67 and 3 at 1.78 Å) [AlO₄, with angles of 95, 103, 110 and 120°]", "Al2, Al3 and Al5": "6 O at 1.73 to 2.09 Å [AlO₆ octahedron, uneven bonds, angles 77 to 104°]", "Al4": "6 O (4 at 1.80 to 1.85 and 2 at 2.08 to 2.26 Å) [AlO₆ octahedron, uneven bonds, angles 77 to 103°]", "Si1, Si2, Si3, Si4 and Si5": "4 O at 1.58 to 1.69 Å [SiO₄ tetrahedron, angles 99 to 119°]", "O1 and O4": "2 Mg at 1.98 to 2.04 Å (146 to 149° apart)", "O2 and O3": "2 Si at 1.61 Å (154 to 159° apart)", "O5 and O6": "1 Si at 1.63 to 1.65 Å, 2 Al at 1.98 to 2.02 Å and 1 Mg at 2.16 to 2.20 Å", "O7, O9, O14, O17 and O20": "1 Si at 1.59 to 1.66 Å, 1 Al at 1.78 to 1.87 Å and 1 Mg at 1.99 to 2.12 Å", "O8, O10, O13 and O15": "3 Al at 1.78 to 1.96 Å and 1 Mg at 2.09 to 2.18 Å", "O11": "2 Al at 1.67 and 1.73 Å (162° apart) and 1 Mg at 2.21 Å", "O12": "2 Si at 1.62 and 1.69 Å (123° apart) and 1 Mg at 2.10 Å", "O16": "1 Si at 1.58 Å, 1 Al at 1.83 Å (Si–O–Al 168°) and 1 Mg at 2.31 Å", "O18": "4 Al at 1.78 to 2.08 Å", "O19": "1 Si at 1.65 Å and 3 Al (1 at 1.98, 1 at 2.09 and 1 at 2.26 Å)"}, "shortest_distances_of_other_pairs_Å": {"Mg–Al": 2.87, "Mg–Si": 2.89, "Si–Si": 2.9, "Al–Al": 2.91, "Al–Si": 2.97, "Mg–Mg": 3.82}, "lowest_mixture_of_other_formulas": [{"formula": "Al2SiO5", "space_group": "P-1", "share_of_atoms": 0.5, "formation_energy_eV_per_atom": -3.207, "structure_is_from": "the Materials Project"}, {"formula": "MgAl2O4", "space_group": "Fd-3m", "share_of_atoms": 0.243, "formation_energy_eV_per_atom": -3.254, "structure_is_from": "the Materials Project"}, {"formula": "MgSiO3", "space_group": "P2_1/c", "share_of_atoms": 0.243, "formation_energy_eV_per_atom": -3.069, "structure_is_from": "the Materials Project"}, {"formula": "O2", "space_group": "C2/m", "share_of_atoms": 0.014, "formation_energy_eV_per_atom": -0.028, "structure_is_from": "the Materials Project"}], "energy_above_that_mixture_meV_per_atom": 52}, "notes_on_the_results": {"notes": ["Its formula gives only the ratio of its atoms. Judged by their distances, some form SiO4 and Si3O10 groups.", "Another state ties with parallel spins, which are shown by convention.", "The lowest orders that were compared lie within 1 meV per magnetic atom of each other, so in this method the crystal would order only below about 10 K, if at all, unless other pairs of spins couple more strongly.", "Through their 6 O, Mg1 and Mg2 each share edges with 6 Al, and corners with 4 Si. Through its 6 O, Mg3 shares edges with 4 Al, and corners with 1 Mg (Mg–O–Mg 146°) and 3 Si. Through its 6 O, Mg4 shares edges with 3 Al and 1 Si, and corners with 1 Mg (Mg–O–Mg 149°) and 3 Si. Through its 4 to 6 O, each Al shares edges with 1 to 2 Mg and 0 to 4 Al, and corners with 1 to 7 Al (Al–O–Al 115 to 162°) and 1 to 3 Si. Through its 4 O, each Si shares an edge with 0 to 1 Mg, and corners with 0 to 4 Mg, 3 to 7 Al and 0 to 2 Si (Si–O–Si 123 to 159°).", "The magnetic order is undecided, since the lowest states are too close to rank with confidence.", "The gap depends on the order: in r²SCAN and on the same k-points, another state, with opposed spins and no net moment, has a gap that is 0.06 eV wider.", "The band gap is direct, at the zone-boundary point k = (0.5, 0, 0). Both edges of the gap belong to the minority spin. Here k is in the reciprocal axes of the conventional cell."]}, "run_times": {"relaxation_and_ground_state": ["The learned potential PET-MAD, first guess at the structure, which DFT may not use (72 atoms): 38 s on 4 vCPUs (AMD EPYC).", "r²SCAN single point, 13 runs (spin-polarised): from 7 s (72 atoms, 8 k-points, light settings) to 6.1 min (144 atoms, 32 k-points) on 16 vCPUs, summing to 13 min.", "r²SCAN single point (72 atoms, 8 k-points, light settings): 23 s on 4 vCPUs (Intel Xeon).", "r²SCAN relaxation (72 atoms, 16 k-points, spin-polarised, 6 steps): 48 s on 16 vCPUs (Intel Xeon).", "r²SCAN single point with band energies, 2 runs (72 atoms, 64 k-points, spin-polarised): 93 s (bands at 40 k-points) and 1.8 min (bands at 17 k-points) on 16 vCPUs (AMD EPYC).", "Together these used 4.5 vCPU-hours."]}}